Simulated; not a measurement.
{"formula": "Fr2KMoCl6", "space_group": "Fm-3m", "property": "effective masses", "method": {"name": "r²SCAN+U+rVV10 without spin–orbit coupling or phonons, as the bare bands' conductivity masses, averaged over each edge's carriers at 300 K", "program": "The DFT code and BoltzTraP2 26.3.1"}, "notes": ["The distance to the next band is the least at one k-point, among the states within 0.1 eV of the edge.", "The masses are averaged over magnetic domains.", "Spin–orbit coupling on its heavy atoms can change the masses markedly.", "The moments are held in their order, which a real crystal may have lost at 300 K. Another order, even of nearly the same energy, can halve or double a heavy mass.", "These masses can depend strongly on the U, and with the same U two codes differed by a quarter in one of our tests. Real carriers in such a crystal may hop as small polarons, which are left out.", "The remaining notes are on the crystal's structure and ground state.", "Nearly all the compounds of Fr from which the hull is built are copies of like elements' compounds, so a missing competing phase is likelier than usual.", "r²SCAN+U+rVV10 can choose the wrong magnetic order, or give one to a crystal that really has none."], "caution": "Some of these results are doubtful; see the notes after them.", "structure": {"cell": {"a": 10.8}, "sites": [["Fr", "8c", 0.25, 0.25, 0.25], ["K", "4a", 0, 0, 0], ["Mo", "4b", 0.5, 0.5, 0.5], ["Cl", "24e", 0.2717, 0, 0]], "relaxed_in": "r²SCAN+U+rVV10 (U = 2.7 eV on Mo)", "starting_structure": "a guess, made by putting other elements into another crystal's structure, with its cell estimated from like compounds, by learned potentials and a fit to DFT's volumes"}, "values": {"electron_mass_mₑ": 1.4, "electron_density_of_states_mass_mₑ": 1.8, "effective_density_of_conduction_states_at_300_K_per_cm3": 6.2e+19, "distance_to_the_next_conduction_band_of_its_spin_eV": 0.09, "hole_mass_mₑ": 4.4, "hole_density_of_states_mass_mₑ": 4.8, "effective_density_of_valence_states_at_300_K_per_cm3": 2.7e+20, "distance_to_the_next_valence_band_of_its_spin_eV": 0.0}, "ground_state": {"method": "r²SCAN+U+rVV10", "program": "dft", "energy_above_hull_meV_per_atom": 0, "magnetic_order": "antiferromagnetic"}, "notes_on_the_results": {"notes": ["HSE06 puts a band edge in another valley, so the masses may differ from these.", "The magnetic cell is twice as large as the crystal's primitive cell. That folds the bands, so the next band can be the same one, brought from another wavevector.", "The remaining notes are on the crystal's structure and ground state.", "The spins lie 7.6 Å or more apart and hardly couple, so they would be paramagnetic at all but the lowest temperatures.", "The gap in r²SCAN+U+rVV10 may be too narrow, but a U on Mo or W can also open a gap in a crystal that is really a metal."], "on_the_method": {"known_error": "We have no test on magnets or on bands as narrow as its holes', whose masses depend strongly on the functional and the U, and whose real carriers often hop as small polarons."}}, "run_times": {"this_property": ["r²SCAN+U+rVV10 single point with band energies, 6 runs (20 atoms, 64 k-points, spin-polarised): from 32 s (bands at 1 k-point) to 6.5 min (bands at 320 k-points) on 16 vCPUs (Intel Xeon), summing to 16 min.", "BoltzTraP2, band interpolation and Boltzmann transport (20 atoms, 12 bands, 213 irreducible k-points): 4 s on 4 vCPUs (Intel Xeon).", "Together these used 4.2 vCPU-hours."]}}